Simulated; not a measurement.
{"formula": "Y7Cu2Te2", "space_group": "Imm2", "property": "magnetic ground state among collinear orders", "method": {"name": "r²SCAN", "program": "dft", "known_error": "On metals with no moment on V to Ni or in an f shell in our tests, it told rightly whether a magnet has a net moment or is an antiferromagnet in 4 of 7, gave moments to 7 of 18 that have no magnetic order, and made weak magnets' moments several times too large. Its competing phases and elements may have used any of our builds. Put on one zero, their energies agreed within 0.13 meV per atom in nine of ten, but about one magnetic run in fifty ended in another state."}, "notes": ["The moments are spins alone, and a site's is that within a sphere whose radius is about 0.4 of its atom's shortest bond.", "A label such as Y1 counts that element's sites, in the structure's order.", "The values with spin–orbit coupling rest on a further run, with no atom moved and the spins started along c. All the others leave it out."], "caution": "Some of these results are doubtful; see the notes after them.", "values": {"magnetic_order": "antiferromagnetic", "kind_of_order_is_decided_in_this_method": false, "net_moment_μB_per_formula_unit": 0.0, "site_moments_μB": {"Y1": [0.1, -0.1], "Y2": [0.16, -0.16, 0.06, -0.06], "Y3": [0.14, -0.14], "Y4": [0.09, -0.09]}, "with_spin_orbit": {"sizes_of_spin_moments_μB": {"Y": 0.11}}, "without_it_on_the_same_k_points": {"sizes_of_spin_moments_μB": {"Y": 0.11}}, "list_of_orders": [{"order": "parallel spins", "energy_meV_per_magnetic_atom": 0}, {"order": "the ground state's order (spins opposed in none of the Y2–Y3 pairs at 3.50 Å, none of the Y1–Y1 pairs at 3.97 Å, half of the Y3–Y3 pairs at 5.62 Å, none at 5.80 Å, none of the Y1–Y2 pairs at 6.00 Å, none of the Y2–Y3 pairs at 6.02 Å and all of the Y1–Y2 pairs at 6.02 Å)", "energy_meV_per_magnetic_atom": 0.4}, {"order": "spins opposed in all of the Y2–Y3 pairs at 3.50 Å, none of the Y1–Y1 pairs at 3.97 Å, all of the Y3–Y3 pairs at 5.62 Å, none at 5.80 Å, none of the Y1–Y2 pairs at 6.00 Å, none of the Y2–Y3 pairs at 6.02 Å and none of the Y1–Y2 pairs at 6.02 Å", "energy_meV_per_magnetic_atom": 0.8}]}, "structure": {"cell": {"a": 3.96, "b": 15.581, "c": 9.731}, "sites": [["Y", "2a", 0, 0, 0], ["Y", "4d", 0, 0.1271, 0.4163], ["Y", "4d", 0, 0.3135, 0.6163], ["Y", "4d", 0, 0.3563, 0.2631], ["Cu", "4d", 0, 0.2394, 0.9222], ["Te", "2a", 0, 0, 0.6651], ["Te", "2b", 0, 0.5, 0.7603]], "relaxed_in": "r²SCAN", "starting_structure": "a calculated one, made by putting other elements into a structure from the Materials Project or the Crystallography Open Database and relaxing it with the learned potential PET-OMat"}, "ground_state": {"method": "r²SCAN", "program": "dft", "energy_above_hull_meV_per_atom": 0}, "notes_on_the_results": {"notes": ["By their coarse meshes of k-points, the list's energies can be several meV off.", "The magnetic order is undecided, since the lowest states are too close to rank with confidence. One of them has a net moment of 2.2 μB per formula unit, and the values are for another. Spins are opposed in half of the Y3–Y4 pairs at 3.50 Å and in none at 3.60 Å. The spins form (011) layers 2.7 to 2.8 Å apart, three up and three down. The pairs that Te bridges at over 140° are Y–Te–Y at 5.98 Å (145°), all opposed; and Y–Te–Y at 6.02 Å (140 to 141°), 1/3 opposed. DFT often gives a metal weak moments that the real one lacks, so this one's may not be real.", "This is the lowest state found from nine collinear starts. The list's distances and energies, per magnetic atom, are from rougher runs with fewer k-points, on the structure relaxed from parallel spins. With the two compared states relaxed and with the full k-points, this state lies 1.0 meV per magnetic atom below parallel spins. The list leaves out further states, from +1.0 up. The atoms that count as magnetic here are 6/7 of the Y.", "In its magnetic order, a distortion shifts atoms by up to 0.01 Å, which is averaged out in the structure that is given."]}}